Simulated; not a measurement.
{"film": "porous organosilicate glass (SiCOH) with two methyl groups to three Si", "gas": "CO₂", "method": "Plane-wave PAW DFT in VASP 6.6.1, at Γ, in fixed periodic cells with one neutral molecule or atom of the gas. The learned potential PET-MAD-S 1.6, with D3, proposed the sites and paths, and chose the optimiser's steps. Any structure here was then relaxed on r²SCAN+rVV10's own forces, with a cutoff of 400 eV and VASP's standard PAW datasets for most non-metals. Those settings also gave the vibrations, and leave multiple bonds such as N₂'s about 1% too long. Energies are single points at those structures, with more accurate datasets and a cutoff of 600 eV, in r²SCAN+rVV10, rev-vdW-DF2, PBE0-D3(BJ) and r²SCAN. The last lacks long-range dispersion, and any of them may prefer another site or path than the first's. Spin is assumed to be absent. Energies have no zero-point or thermal term, unless they say so.", "cells": "The film is modelled by 5 periodic cells, with no surface, which were chosen from 12 for a low energy and a wide gap. Each was built from chosen groups, with no dangling bond, by Wooten, Winer and Weaire's bond switching on our own rough springs, at a chosen 1.12 g/cm³ and around a pore about 1 nm wide, so its chemistry is assumed, and a deposited film has more defects. The learned potential PET-MAD-S 1.6 then relaxed each, with or without a brief anneal, and kept whichever of 50 or more local disturbances lowered it, and r²SCAN+rVV10 relaxed it to zero stress. This case tried 5 of them, with their atoms relaxed again in VASP.", "check_against_measurements": "This case has no verdict of its own. r²SCAN+rVV10's medians, with zero-point energy, were compared with measurements by marks that were set beforehand. Plain, melt-quenched amorphous SiO₂ passes, against silica glass. For He, Ne, H₂, O₂, Ar and N₂ the barriers to diffusion are off by 0.11 eV (14%) on average, and the permeabilities, at 200 to 1,000 °C, by a factor of 5. With Kr too, the permeabilities' activation energies are off by 0.16 eV (19%). Ar's barriers are too high, and O₂'s and N₂'s too low. SiO₂ of ordinary density that was built by bond switching is too open: its permeabilities are about 30 times too high, and their activation energies just miss their mark of 25%. A looser set of four barriers to diffusion, whose real films may differ from these cells, is off by 44%, and misses its mark of 35%. He's in amorphous ZrSiO₄ is within 1%, and water's is too low by under 10% in SiO₂ and by about a quarter in porous SiCOH, but H₂'s in hydrogenated carbon is six times too high. Against membranes that probably have pores or defects, with no mark, the activation energies of He and H₂ in SiC:H are six to eight times too high, and in the most methylated SiCOH, He's is about 20% too high and CO₂'s a third of the measured one. So a deposited film may pass a gas far more easily than these cells do.", "known_errors": "These are of the barrier to permeation in r²SCAN+rVV10, with percentages of the values' mean size. A case's cells scatter by 0.42 eV (37%) on average, as a standard deviation, so a median of five is itself rough. In cells of 22 films, nearly all of light elements, eight k-points or single points in a second code (our DFT code) each moved it by under 0.01 eV (under 1%) on average. Relaxing at the final settings moved it by 0.02 eV (1%), mostly through one cell that fell by a fifth. In the learned potential, eight copies of the cell with one molecule lowered it by 0.04 eV (3%) on average, and by up to 0.12 eV, in the 20 that converged. A harder search from another seed gave the same value, to 0.03 eV, in 24 of 28 cells, a lower one in two, a higher one in one, and no path in one. ", "film_alone": {"atoms_in_a_cell": {"Si": 27, "C": 18, "O": 45, "H": 54}, "density_g_per_cm3": 1.32, "median_gap_at_Γ_eV": {"r²SCAN+rVV10": 6.24, "rev-vdW-DF2": 5.26, "PBE0-D3(BJ)": 7.77, "r²SCAN": 6.38}}, "definitions": "A cell's path is the lowest that was found on which the gas can go on without end, in any one direction, through the periodic film. A window is a narrow place between two voids, and a top is a maximum of the energy along a path. The barrier to permeation is the highest top's energy minus the free gas's, and is negative where the whole path lies below that. The barrier to diffusion is that top's energy minus the cell's lowest site's, for a gas that has come to equilibrium among the sites. The gas has to stay whole, with no new covalent bond, though it may bind to a metal's ion, and H₂O, NH₃, HF and H₂ to any cation. Nothing here includes pinholes, cracks, grain boundaries, pores wider than a cell or transport after a reaction, any of which can carry far more in a real film. The potential searched the windows, dropping any hop in which the gas reacts, and it alone shows that a path joins up. DFT converged those of its tops that could be the highest, and their rivals, and then relaxed to both sides of the highest. A ring is a loop of the film's bonds at that top. The gas is followed in straight lines from the top to the minima on both sides, and may cross the smallest ring well before or after the top, which counts only if that ring is still whole. A larger ring is also named if one was found around the gas at the top. A top's lowest vibration is taken for the one along the path, and is left out. The gas's vibrations are harmonic, with the film held. One whose force constant is negative or under 0.05 eV/Å² is listed as soft, and is raised to that wherever it's used. The film's strain energy is that of its atoms as they stand, with the gas taken away, minus the relaxed film's. Two of the film's atoms count as bonded up to 0.33 Å beyond their covalent radii's sum, but not a metal to a metal, Si or Ge, nor two cations that only share an edge. A bond is listed as broken or made only if their distance also changes by more than 0.5 Å.", "cells_with_a_value": 5, "doubts": ["Some of these results are doubtful; see the notes after them."], "median_barrier_to_permeation_eV": {"r²SCAN+rVV10": -0.2, "rev-vdW-DF2": -0.16, "PBE0-D3(BJ)": -0.19, "r²SCAN": -0.04}, "methods_with_dispersion_agree_on_that": {"on_the_sign": true, "spread_eV": 0.04, "as_a_percent_of_r²SCAN+rVV10's": 20}, "median_barrier_to_diffusion_eV": {"r²SCAN+rVV10": 0.21, "rev-vdW-DF2": 0.2, "PBE0-D3(BJ)": 0.16, "r²SCAN": 0.14}, "r²SCAN+rVV10's_medians_with_the_gas's_zero-point_energy_eV": {"permeation": -0.19, "diffusion": 0.21}, "rough_permeability": {"about": "By transition-state theory at each cell's highest top alone: (kT/h) × (q_top/q_gas) × exp(−E/kT) × L²/(3V) ÷ RT. E is the barrier to permeation with no zero-point energy, L the path's repeat and V the cell's volume. q_top is the partition function of the gas's vibrations there, less the lowest, and q_gas the free ideal gas's in a unit volume, both from the bottoms of their wells. Every method takes r²SCAN+rVV10's vibrations. For a dilute gas, the flux through a film is this times the difference in pressure, divided by the thickness. It leaves out other paths and tops, tunnelling, the film's own motion and any change in the film on heating. It's therefore uncertain by a power of ten at best, and by many where the barrier is high, the film is cold or the cells differ. At 25 °C the median cell's lowest site would be half full at about 1e5 Pa, above which the gas isn't dilute and this may not hold.", "median_log10_of_mol_per_m_s_Pa": {"25 °C": {"r²SCAN+rVV10": -11.2, "rev-vdW-DF2": -11.5, "PBE0-D3(BJ)": -11.2, "r²SCAN": -13.7}, "200 °C": {"r²SCAN+rVV10": -12.0, "rev-vdW-DF2": -12.2, "PBE0-D3(BJ)": -12.0, "r²SCAN": -13.7}, "400 °C": {"r²SCAN+rVV10": -12.4, "rev-vdW-DF2": -12.6, "PBE0-D3(BJ)": -12.4, "r²SCAN": -13.6}}, "r²SCAN+rVV10's_in_each_cell": {"25 °C": [-11.6, -10.9, -11.2, -11.5, -10.0], "200 °C": [-12.5, -11.9, -12.0, -12.3, -11.4], "400 °C": [-12.9, -12.4, -12.3, -12.6, -12.0]}}, "by_cell": {"cell 1": {"search": "The potential tried 75 windows and relaxed 48 hops among 91 sites, in 29,856 force calls. The path repeats after 13.3 Å. DFT was run at 11 of its 11 tops, and at 5 of rival paths. It found a dip beside the highest, and so searched on beyond that.", "highest_top": {"energy_above_the_free_gas_eV": {"r²SCAN+rVV10": -0.2, "rev-vdW-DF2": -0.14, "PBE0-D3(BJ)": -0.19, "r²SCAN": -0.04}, "r²SCAN+rVV10": {"it_is": "the highest of a few structures that were relaxed across the path, as no saddle converged near the proposed one", "zero-point_energy_above_the_free_gas's_eV": 0.02, "gas's_wavenumbers_per_cm": [50, 50, 60, 110, 640, 650, 1360, 2410], "gas's_bonds_Å": [1.169, 1.169], "nearest_contacts_Å": "O···H 2.63, O···H 2.65, O···H 2.78, C···H 2.80, O···H 2.94, O···H 2.96", "gas's_Bader_charge": -0.02, "from_its_centre_to_the_untouched_film's_nearest_atom_Å": 2.25, "film's_largest_move_Å": "H 0.81", "film's_strain_energy_eV": 0.04, "film's_bonds_changed": "none", "gas's_atoms_from_its_centre_Å": "C 0.00 0.00 0.00; O 0.11 0.19 1.15; O -0.11 -0.18 -1.15", "film's_atoms_within_4_Å_of_that_centre": "H 2.62 -0.34 0.58; H -2.28 1.54 -0.53; H -1.96 -2.06 -0.23; H -1.54 2.25 0.93; H -1.15 -2.46 1.30; C -2.48 2.09 0.40; H 2.58 -2.12 0.53; C -2.08 -2.57 0.73; C 3.20 -1.25 0.76; O -3.26 -0.27 1.85; H 2.47 2.54 -1.43; H -0.18 2.62 2.81; H -2.96 0.10 -2.62; H 2.96 1.11 -2.37"}}, "barrier_to_diffusion_eV": {"r²SCAN+rVV10": 0.24, "rev-vdW-DF2": 0.22, "PBE0-D3(BJ)": 0.21, "r²SCAN": 0.19}, "the_step_across_that_top_in_r²SCAN+rVV10": {"gas's_move_Å": 0.2, "film's_largest_move_Å": 0.3, "top_above_the_minima_on_its_two_sides,_at_the_relaxations'_settings_eV": [0.01, 0.02]}}, "cell 2": {"search": "The potential tried 73 windows and relaxed 71 hops among 69 sites, in 26,794 force calls. The path repeats after 12.7 Å. DFT was run at 8 of its 8 tops, and at 8 of rival paths.", "highest_top": {"energy_above_the_free_gas_eV": {"r²SCAN+rVV10": -0.21, "rev-vdW-DF2": -0.19, "PBE0-D3(BJ)": -0.21, "r²SCAN": -0.07}, "r²SCAN+rVV10": {"zero-point_energy_above_the_free_gas's_eV": 0.01, "gas's_wavenumbers_per_cm": ["soft", 40, 60, 70, 640, 640, 1350, 2410], "gas's_bonds_Å": [1.169, 1.169], "nearest_contacts_Å": "C···H 2.72, O···H 2.75, O···H 2.86, O···H 3.00, O···H 3.01, O···H 3.17", "gas's_Bader_charge": -0.02, "from_its_centre_to_the_untouched_film's_nearest_atom_Å": 2.68, "film's_largest_move_Å": "H 0.19", "film's_strain_energy_eV": 0.01, "film's_bonds_changed": "none", "gas's_atoms_from_its_centre_Å": "C 0.00 0.00 0.00; O -0.84 0.17 0.79; O 0.84 -0.17 -0.79", "film's_atoms_within_4_Å_of_that_centre": "H -0.66 2.07 -1.64; H -0.36 -2.42 1.56; H 0.93 -2.78 0.39; H 1.43 -0.71 2.54; H 0.70 1.99 2.63; H 2.79 -1.20 1.49; C 0.18 -3.22 1.05; H -0.96 -2.73 -1.80; C 2.50 -0.95 2.52; C -1.25 2.95 -1.90; H -2.44 -1.83 -2.21; H -0.54 -3.76 0.42; H -1.74 3.32 -1.00"}}, "barrier_to_diffusion_eV": {"r²SCAN+rVV10": 0.24, "rev-vdW-DF2": 0.23, "PBE0-D3(BJ)": 0.21, "r²SCAN": 0.17}, "the_step_across_that_top_in_r²SCAN+rVV10": {"smallest_ring_found_that_the_gas_passes_through": "our search found none, but can miss a large one", "top_above_the_minima_on_its_two_sides,_at_the_relaxations'_settings_eV": [0.0]}}, "cell 3": {"search": "The potential tried 74 windows and relaxed 50 hops among 57 sites, in 25,390 force calls. The path repeats after 13.1 Å. DFT was run at 6 of its 7 tops, and at 10 of rival paths.", "highest_top": {"energy_above_the_free_gas_eV": {"r²SCAN+rVV10": -0.18, "rev-vdW-DF2": -0.16, "PBE0-D3(BJ)": -0.18, "r²SCAN": -0.04}, "r²SCAN+rVV10": {"zero-point_energy_above_the_free_gas's_eV": 0.01, "gas's_wavenumbers_per_cm": ["soft", 30, 50, 50, 640, 650, 1360, 2410], "gas's_bonds_Å": [1.168, 1.169], "nearest_contacts_Å": "C···H 2.75, O···H 2.91, C···H 3.10, O···O 3.28, O···O 3.39, O···H 3.40", "gas's_Bader_charge": -0.01, "from_its_centre_to_the_untouched_film's_nearest_atom_Å": 2.64, "film's_largest_move_Å": "H 0.35", "film's_strain_energy_eV": 0.01, "film's_bonds_changed": "none", "gas's_atoms_from_its_centre_Å": "C 0.00 0.00 0.00; O 0.30 0.26 1.10; O -0.30 -0.26 -1.10", "film's_atoms_within_4_Å_of_that_centre": "H 2.68 0.10 -0.62; H -1.66 2.60 -0.28; O 1.31 3.30 0.00; O 0.60 2.61 -2.42; C 3.73 -0.10 -0.37; H 3.80 -0.31 0.70; H 0.79 -0.24 -3.79; Si 0.32 3.68 -1.24; C -1.44 3.58 -0.73"}}, "barrier_to_diffusion_eV": {"r²SCAN+rVV10": 0.2, "rev-vdW-DF2": 0.16, "PBE0-D3(BJ)": 0.15, "r²SCAN": 0.13}, "the_step_across_that_top_in_r²SCAN+rVV10": {"gas's_move_Å": 2.8, "film's_largest_move_Å": 0.3, "smallest_ring_found_that_the_gas_passes_through": "our search found none, but can miss a large one", "top_above_the_minima_on_its_two_sides,_at_the_relaxations'_settings_eV": [0.08, 0.04]}}, "cell 4": {"search": "The potential tried 77 windows and relaxed 71 hops among 90 sites, in 31,181 force calls. The path repeats after 12.9 Å. DFT was run at 7 of its 7 tops, and at 9 of rival paths. It found a dip beside the highest, and so searched on beyond that.", "highest_top": {"energy_above_the_free_gas_eV": {"r²SCAN+rVV10": -0.18, "rev-vdW-DF2": -0.14, "PBE0-D3(BJ)": -0.18, "r²SCAN": -0.04}, "r²SCAN+rVV10": {"it_is": "the highest of a few structures that were relaxed across the path, as no saddle converged near the proposed one", "zero-point_energy_above_the_free_gas's_eV": 0.01, "gas's_wavenumbers_per_cm": ["soft", 40, 60, 80, 640, 650, 1350, 2410], "gas's_bonds_Å": [1.168, 1.17], "nearest_contacts_Å": "O···H 2.54, C···H 2.62, C···H 2.87, O···H 2.99, C···H 3.20, O···H 3.26", "gas's_Bader_charge": -0.01, "from_its_centre_to_the_untouched_film's_nearest_atom_Å": 2.39, "film's_largest_move_Å": "H 0.39", "film's_strain_energy_eV": 0.02, "film's_bonds_changed": "none", "gas's_atoms_from_its_centre_Å": "C 0.00 0.00 0.00; O 0.57 0.99 -0.23; O -0.57 -0.99 0.23", "film's_atoms_within_4_Å_of_that_centre": "H 0.40 -0.74 -2.48; H 2.45 -1.01 -1.08; H -1.33 -0.56 -2.86; H -2.57 -0.99 1.79; C -0.32 -0.65 -3.29; H 1.81 -2.67 -1.24; C 2.62 -2.00 -1.54; H -0.10 0.26 -3.85; H 3.22 -0.45 2.29"}}, "barrier_to_diffusion_eV": {"r²SCAN+rVV10": 0.21, "rev-vdW-DF2": 0.2, "PBE0-D3(BJ)": 0.16, "r²SCAN": 0.14}, "the_step_across_that_top_in_r²SCAN+rVV10": {"gas's_move_Å": 0.3, "film's_largest_move_Å": 0.1, "top_above_the_minima_on_its_two_sides,_at_the_relaxations'_settings_eV": [0.01, 0.0]}}, "cell 5": {"search": "The potential tried 73 windows and relaxed 43 hops among 50 sites, in 20,427 force calls. The path repeats after 17.5 Å. DFT was run at 8 of its 10 tops, and at 5 of rival paths.", "highest_top": {"energy_above_the_free_gas_eV": {"r²SCAN+rVV10": -0.27, "rev-vdW-DF2": -0.23, "PBE0-D3(BJ)": -0.24, "r²SCAN": -0.05}, "r²SCAN+rVV10": {"it_is": "a converged saddle", "zero-point_energy_above_the_free_gas's_eV": 0.01, "gas's_wavenumbers_per_cm": [30, 40, 80, 90, 640, 640, 1350, 2410], "gas's_bonds_Å": [1.168, 1.17], "nearest_contacts_Å": "O···H 2.64, O···H 2.72, O···H 2.75, O···H 2.79, O···H 2.99, O···H 3.01", "gas's_Bader_charge": -0.01, "from_its_centre_to_the_untouched_film's_nearest_atom_Å": 2.5, "film's_largest_move_Å": "H 0.29", "film's_strain_energy_eV": 0.01, "film's_bonds_changed": "none", "gas's_atoms_from_its_centre_Å": "C 0.00 0.00 0.00; O -0.76 -0.57 0.69; O 0.76 0.57 -0.68", "film's_atoms_within_4_Å_of_that_centre": "H 2.42 -0.09 1.36; H -1.01 2.60 -1.22; H -1.73 -2.05 -1.74; H -2.83 -1.80 -0.39; H 1.01 -2.08 2.56; O 1.75 -2.98 0.43; O -0.85 0.35 -3.39; C 3.32 -0.70 1.22; H -0.38 -1.32 3.35; O 2.99 -1.67 -1.49; C -2.78 -2.05 -1.45; Si 3.10 -2.12 0.09; H -1.22 1.08 3.38; C -1.41 2.89 -2.19; O -3.20 0.67 -2.24; O 0.36 -1.99 -3.43; Si -2.05 1.44 -3.12"}}, "barrier_to_diffusion_eV": {"r²SCAN+rVV10": 0.14, "rev-vdW-DF2": 0.11, "PBE0-D3(BJ)": 0.11, "r²SCAN": 0.12}, "the_step_across_that_top_in_r²SCAN+rVV10": {"gas's_move_Å": 2.8, "film's_largest_move_Å": 0.4, "smallest_ring_found_that_the_gas_passes_through": "our search found none, but can miss a large one", "top_above_the_minima_on_its_two_sides,_at_the_relaxations'_settings_eV": [0.03, 0.15]}}}, "notes_on_the_results": {"doubts": ["Across cell 1's highest top the gas's centre moves only 0.2 Å, so there it only turns or shifts, and a lower path may avoid that.", "The search in cell 2 stopped at its limit, so a lower path is more likely to have been missed there.", "In cell 3, r²SCAN+rVV10 confirmed no saddle at 1 of the path's tops, and slid well aside and below the proposal there, so the value may be too low.", "The search in cell 3 stopped at its limit, so a lower path is more likely to have been missed there.", "Across cell 4's highest top the gas's centre moves only 0.3 Å, so there it only turns or shifts, and a lower path may avoid that.", "The search in cell 4 stopped at its limit, so a lower path is more likely to have been missed there.", "In cell 5, r²SCAN+rVV10 confirmed no saddle at 1 of the path's tops, and slid well aside and below the proposal there, so the value may be too low."]}, "run_times": ["r²SCAN+rVV10 relaxation and vibrations of the free gas, in VASP (3 atoms): 608 s on 16 vCPUs (Intel Xeon).", "single points in r²SCAN+rVV10, then rev-vdW-DF2, then r²SCAN, then PBE0-D3(BJ), in VASP, 16 runs (3 to 147 atoms): 222 to 2,120 s each on 16 vCPUs (AMD EPYC, Intel Xeon).", "r²SCAN+rVV10 relaxation of the film alone, in VASP, 7 runs (144 atoms): 348 to 1,293 s each on 16 vCPUs (AMD EPYC, Intel Xeon).", "the search for sites and paths with the learned potential PET-MAD-S 1.6, 5 runs (147 atoms): 3,684 to 5,723 s each on 16 vCPUs (AMD EPYC, Intel Xeon).", "r²SCAN+rVV10 relaxation of the gas at a site, in VASP, 20 runs (147 atoms): 304 to 847 s each on 16 vCPUs (AMD EPYC, Intel Xeon).", "r²SCAN+rVV10 search for the saddle at a top, in VASP, 80 runs (147 atoms): 610 to 5,584 s each on 16 vCPUs (AMD EPYC, Intel Xeon).", "r²SCAN+rVV10 relaxations from both sides of the highest top, in VASP, 6 runs (147 atoms): 940 to 1,899 s each on 16 vCPUs (AMD EPYC, Intel Xeon).", "single points in r²SCAN+rVV10, in VASP, 10 runs (144 atoms): 346 to 705 s each on 16 vCPUs (AMD EPYC, Intel Xeon).", "r²SCAN+rVV10 vibrations of the gas in the held film, in VASP, 10 runs (147 atoms): 1,075 to 2,431 s each on 16 vCPUs (AMD EPYC, Intel Xeon)."]}